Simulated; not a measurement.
{"formula": "Hf2ZrNi4Sb4", "space_group": "I-42m", "property": "Seebeck coefficient against doping and temperature", "of": {"carriers": "holes"}, "method": {"name": "Boltzmann equation at a constant relaxation time, on HSE06's bands with spin–orbit coupling, as our own script fitted them to its levels and r²SCAN's", "program": "The DFT code and BoltzTraP2 26.3.1", "known_error": "In our tests on 16 doped crystals with gaps under 1 eV in r²SCAN, it missed 66 measured coefficients by 20 μV/K in the median, and nine in ten by under 70."}, "notes": ["BoltzTraP2 interpolated the bands from 381 k-points that symmetry leaves distinct, and misses further points near the edges by about 3 meV.", "In an intermetallic compound of a transition metal, HSE06 can make the gap far too wide.", "Each mass is that of one parabolic band with as many holes and the same conductivity or Seebeck coefficient. Those are of the holes alone, and count the undoped crystal's own among them.", "The values without an axis are for grains of all orientations side by side.", "While one sign of carrier conducts, the coefficient depends on how the relaxation time changes with energy, and not on its length. The second set of values has scattering in proportion to the density of states, which in doped crystals missed measurements by more, nearly always falling short, and sometimes had the wrong sign.", "The highest power factor is sought among the dopings of 10¹⁷ to 10²¹ per cm³ that give the coefficient the carriers' own sign, and leave the Fermi level within 0.5 eV of the gap.", "Doping only moves the Fermi level in the static crystal's bands, which is crude at 10²¹ per cm³. Phonon drag and polarons are left out, and whether the crystal can be so doped or so heated isn't calculated."], "caution": "Some of these results are doubtful; see the notes after them.", "structure": {"cell": {"a": 6.053, "c": 11.943}, "sites": [["Hf", "4d", 0, 0.5, 0.25], ["Zr", "2a", 0, 0, 0], ["Ni", "8i", 0.2399, 0.2399, 0.1298], ["Sb", "4c", 0, 0.5, 0], ["Sb", "4e", 0, 0, 0.2631]], "relaxed_in": "r²SCAN", "starting_structure": "a calculated one from the Open Quantum Materials Database"}, "values": {"net_doping_per_cm3": [1e+18, 1e+19, 1e+20, 1e+21], "seebeck_coefficient_microvolt_per_K": {"300 K": [574, 377, 194, 68], "600 K": [677, 482, 288, 119], "900 K": [218, 513, 338, 154]}, "seebeck_coefficient_with_scattering_by_density_of_states_microvolt_per_K": {"300 K": [509, 312, 129, 39], "600 K": [604, 410, 219, 71], "900 K": [26, 434, 273, 100]}, "seebeck_coefficient_by_axis_microvolt_per_K": {"a": {"300 K": [565, 368, 184, 63], "600 K": [667, 470, 277, 111], "900 K": [330, 509, 328, 145]}, "c": {"300 K": [723, 523, 306, 88], "600 K": [744, 555, 353, 148], "900 K": [-73, 529, 385, 185]}}, "conductivity_over_relaxation_time_1e18_per_ohm_m_s": {"300 K": [0.046, 0.46, 4.5, 39], "600 K": [0.041, 0.41, 4.1, 36], "900 K": [0.097, 0.38, 3.6, 32]}, "conductivity_over_relaxation_time_by_axis_1e18_per_ohm_m_s": {"a": {"300 K": [0.065, 0.65, 6.2, 47], "600 K": [0.053, 0.53, 5.2, 43], "900 K": [0.11, 0.46, 4.4, 38]}, "c": {"300 K": [0.0079, 0.082, 1.1, 23], "600 K": [0.017, 0.17, 1.8, 23], "900 K": [0.082, 0.21, 2.0, 22]}}, "undoped_seebeck_coefficient_microvolt_per_K": {"600 K": 10, "900 K": -26}, "undoped_seebeck_coefficient_with_scattering_by_density_of_states_microvolt_per_K": {"600 K": -219, "900 K": -192}, "undoped_seebeck_coefficient_by_axis_microvolt_per_K": {"a": {"600 K": 270, "900 K": 113}, "c": {"600 K": -511, "900 K": -298}}, "undoped_conductivity_over_relaxation_time_1e18_per_ohm_m_s": {"600 K": 0.0029, "900 K": 0.092}, "undoped_conductivity_over_relaxation_time_by_axis_1e18_per_ohm_m_s": {"a": {"600 K": 0.0029, "900 K": 0.091}, "c": {"600 K": 0.0029, "900 K": 0.093}}, "undoped_carriers_of_each_sign_per_cm3": {"600 K": 3.5e+16, "900 K": 1.2e+18}, "fermi_level_below_the_valence_band_top_eV": {"300 K": [-0.11, -0.05, 0.02, 0.16], "600 K": [-0.28, -0.16, -0.03, 0.14], "900 K": [-0.43, -0.29, -0.11, 0.11]}, "conductivity_mass_in_electron_masses": {"300 K": [0.61, 0.61, 0.63, 0.73], "600 K": [0.68, 0.68, 0.69, 0.78], "900 K": [0.77, 0.77, 0.78, 0.87]}, "seebeck_mass_in_electron_masses": {"300 K": [1.9, 1.9, 2.0, 2.3], "600 K": [2.1, 2.1, 2.2, 2.2], "900 K": [2.1, 2.1, 2.1, 2.1]}, "highest_power_factor_over_relaxation_time_1e10_W_per_m_K2_s": {"300 K": 21, "600 K": 53, "900 K": 77}, "doping_at_that_power_factor_per_cm3": {"300 K": 4e+20, "600 K": 7e+20, "900 K": 9e+20}, "seebeck_coefficient_at_that_power_factor_microvolt_per_K": {"300 K": 110, "600 K": 147, "900 K": 166}, "gap_of_these_bands_eV": 0.87}, "ground_state": {"method": "r²SCAN", "program": "dft", "energy_above_hull_meV_per_atom": 0, "magnetic_order": "none"}, "notes_on_the_results": {"notes": ["The bands are r²SCAN's, corrected by a fit to HSE06's own levels at 47 k-points. Near the edges the fit misses a point that is left out of it by about 15 meV, on average.", "The bands have a gap of 0.87 eV, against a gap of 0.80 eV in r²SCAN with spin–orbit coupling. HSE06 was made self-consistent on a thin k-mesh, which can widen a narrow gap by about 0.05 eV.", "Within 0.3 eV of their top, the valence bands have maxima at the zone-boundary point k = (0.5, 0.5, 0) (2 valleys), at Γ (one valley, shared by 2 bands, 0.05 eV lower) and at Γ (one valley, 0.10 eV lower). Here k is in the reciprocal axes of the conventional cell. Near the valence band's top the fit misses one of HSE06's own levels by 37 meV, so a valley there may be only the fit's, and the holes' masses and coefficients may be well off. Valleys with a barrier of under 15 meV between them count as one.", "The undoped crystal's own electrons and holes change the coefficient by 10 μV/K or more up to 10¹⁹ per cm³ at 900 K, and the second set's often at heavier doping and lower temperature too. Those values hang on the gap, and on giving electrons and holes the same relaxation time.", "The undoped values hang on the gap, and the coefficient above all on the assumption that electrons and holes have the same relaxation time. At 600 K the two sets disagree even in its sign, so the bands alone don't settle it. At 600 K they hold only for a perfect crystal, since a real one's defects can outnumber so few carriers. At 300 K the gap is too wide for the sums to give them.", "The remaining notes are on the crystal's structure and ground state.", "Without spin–orbit coupling, a narrow gap in r²SCAN of a compound of Sb, Te, Hg or Tl can be too wide as well as too narrow."]}, "run_times": {"this_property": ["r²SCAN+SOC single point with band energies, 10 runs (11 atoms, 5×5×5 k-mesh): from 23 s (bands at 5 k-points) to 56 s (bands at 61 k-points) on 16 vCPUs (AMD EPYC), summing to 7.0 min.", "Gaussian-process model of a hybrid's correction to the bands, 4 runs: 2 to 4 s each on 4 vCPUs (AMD EPYC), summing to 13 s.", "HSE06+SOC single point with band energies, 4 runs (11 atoms, 16 k-points, light settings): from 3.2 min (bands at 9 k-points) to 4.1 min (bands at 12 k-points) on 16 vCPUs (AMD EPYC), summing to 15 min.", "BoltzTraP2, band interpolation and Boltzmann transport (11 atoms, 18 bands, 381 irreducible k-points): 17 s on 4 vCPUs (AMD EPYC).", "BoltzTraP2, band interpolation and search for valleys (11 atoms, 18 bands, 381 irreducible k-points): 19 s on 4 vCPUs (AMD EPYC).", "Together these used 5.9 vCPU-hours."]}}